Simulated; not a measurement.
{"formula": "CuPdSe2", "space_group": "Pmna", "property": "optical response and colour of a metal", "method": {"name": "r²SCAN", "program": "dft", "known_error": "In our tests on 21 metals, its reflectance near 633 nm missed the measured one by 4 percentage points in the median, but by 19 to 28 in copper, TiN and AuAl₂, and in an earlier test by 38 in VN."}, "notes": ["The spectrum is that of independent particles, without local fields or spin–orbit coupling. The free electrons' damping isn't calculated, but taken as 0.1 eV. The transitions between bands are smeared by 0.1 eV, and their lifetimes, which would smooth peaks and dips, are left out.", "A reflectance is a flat surface's at normal incidence, and the colour is that of its mirror reflection in daylight. They and ε are means over polarisations. The film is free-standing and has that mean ε, and the sunlight is AM1.5G. The sphere is far smaller than the wavelength, and a value for a range is a mean over photon energy.", "r²SCAN puts the filled d bands of Cu too high, so any transitions from them begin too low, in a true metal by some tenths of an eV.", "The lowest plasmon is taken as the first energy at which ε₁ rises through zero with an ε₂ under 2, or under 5 if that zero is sharp. The strongest peak of energy loss can lie far higher. Over 8 eV ε₁ often grazes zero, so the plasmon can be many eV wide, and another zero could have counted. Its energy hasn't been tested against measurement."], "values": {"unscreened_plasma_energy_of_free_electrons_eV": 3.04, "least_unscreened_plasma_energy_over_polarisations_eV": 2.28, "polarisation_of_plasmon_and_onset": "along a", "lowest_plasmon_eV": 17.57, "interband_onset_eV": null, "reflectance_percent": {"450 nm": 34, "550 nm": 39, "633 nm": 44, "650 nm": 44}, "permittivity_at_633_nm": {"ε1": 2.8, "ε2": 13}, "interband_ε2": {"0.5 eV": 9.8, "0.75 eV": 8.9, "1 eV": 6.6, "1.25 eV": 13, "1.5 eV": 15, "2 eV": 12, "3 eV": 7.4, "5 eV": 6.3}, "colour_CIELAB": {"L*": 69, "a*": 1, "b*": 7, "C*": 7}, "sunlight_absorbed_by_an_opaque_piece_percent": 59, "daylight_through_a_10_nm_film_percent": 37, "width_of_hyperbolic_range_eV": 0.0, "absorption_of_a_small_sphere_in_water_um2_per_um3": {"400 to 700 nm": 19, "700 to 1350 nm": 6.0}, "mean_interband_ε2_from_800_to_2500_nm": 11}, "structure": {"cell": {"a": 6.358, "b": 5.075, "c": 5.304}, "sites": [["Cu", "2a", 0, 0, 0], ["Pd", "2c", 0.5, 0.5, 0], ["Se", "4g", 0.25, 0.2423, 0.25]], "relaxed_in": "r²SCAN", "starting_structure": "a calculated one, made by putting other elements into a structure from the Materials Project or the Crystallography Open Database and relaxing it with the learned potential PET-OMat"}, "ground_state": {"method": "r²SCAN", "program": "dft", "energy_above_hull_meV_per_atom": 35, "magnetic_order": "none"}, "notes_on_the_results": {"notes": ["The free electrons' plasma energy is 3.04 eV (3.7 along a, 2.3 along b and 3.0 along c). The plasmon is given for light polarised along a, where the crystal conducts best. That polarisation's ε₁ first rises through zero at 0.92 eV, but with an ε₂ of 12 that is too damped to count as a plasmon. The lowest zero that is sharp, or has little loss, is the plasmon at 17.57 eV. By axis, the lowest plasmons are: none under 8 eV (a zero at 0.92 eV is too damped) along a, 7.01 eV (a zero at 0.57 eV is too damped) along b and none under 8 eV (a zero at 0.87 eV is too damped) along c.", "Up to 8 eV, the mean ε₂ of the transitions between bands has local peaks of 13 at 0.6 eV, 17 at 1.4 eV and 6.9 at 4.5 eV. For light polarised along a, the ε₂ of the transitions between bands is already over 1 at 0.3 eV, the lowest energy that is looked at, so no onset is given. A clear window, in which it stays under 1 just above the plasmon, is looked for only where the plasmon lies under 5 eV.", "At 633 nm, by axis, ε is 4.3 + 17i along a, −0.35 + 10i along b and 4.5 + 12i along c. Depending on the polarisation, it reflects 48% along a, 43% along b and 40% along c, a contrast of 7 points by the unrounded values.", "The absorption of a small sphere of it in water has no strong, clear peak between 0.5 and 5 eV, but rises to 49 μm² per μm³ by 5 eV. The sphere's plasmon needs ε₁ near −3.5 and a small ε₂.", "From 4.48 eV to 6.17 eV, ε₁ is negative for one polarisation and positive for another, and that is the widest of several such stretches. But to count as hyperbolic it has to be larger in size than ε₂ in both, and no such range is 0.05 eV wide. Within that stretch it comes nearest at 5.23 eV, where ε is −3.1 + 6.2i along a, 2.1 + 5.9i along b and 2.8 + 5.8i along c."]}, "run_times": {"this_property": ["r²SCAN single point with independent-particle optics (8 atoms, 360 k-points, 180-point k-mesh for the optics, 129 bands, k·p interpolation between the k-points): 1.9 min on 4 vCPUs (AMD EPYC)."]}}